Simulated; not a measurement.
{"material": "amorphous Mg₁O₀.₈₆N₀.₁ on SiGe", "family": "amorphous insulators on silicon, germanium and other cubic channels", "design": {"channel": "SiGe", "host": "Mg", "guest": null, "share": 0.2, "nitrogen": 0.1}, "what": "one periodic stack of amorphous Mg₁O₀.₈₆N₀.₁ and SiGe(001), with two interfaces", "formula": "Mg81Ge44N10O82Si44", "method": "A stack is periodic, with two abrupt interfaces on SiGe(001), and has no native oxide, interlayer, hydrogen or fixed charge. The insulator has just enough extra anions to take the electrons of the faces' cut bonds. The channel is an unstrained, ordered cell of eight atoms, and not a random alloy. The insulator was melted and quenched between the faces by the learned potential PET-MAD, with every mass set to 25 u, under restraints that keep the channel whole, its back bonds free of anions, the anions apart and the film unpolarised. Then r²SCAN relaxed it for up to about eight steps at one k-point, with the channel's inner planes held, and lined up the two sides by the potentials at their atoms. The insulator's edges are medians over 6 cells of the glass alone, which PET-MAD quenched and r²SCAN relaxed. They are from PBE0 with 1/ε∞ of exact exchange, in one snapshot of PET-MAD's zero-point and 300 K vibrations. The channel's edges are HSE06's at r²SCAN's lattice, with the valence edge raised as spin–orbit coupling raises r²SCAN's. The code is our DFT code, but for the channel's lattice and spin–orbit shift and the glass's ε∞, which are VASP's.", "check_against_measurements": {"summary": "This method failed its check, against internal photoemission from one group on 12 channels and photoemission from seven groups on silicon. Between channels, a change in the insulator's conduction edge over the channel's valence edge was 0.68 eV off (root mean square), where 0.5 was allowed and predicting no change gives 0.70. A change of insulator was 0.69 eV off for electrons, against 0.64, and 0.87 for holes, against 0.92. Without silica, both were about twice as far off as predicting no change. Against internal photoemission, the conduction edges of insulators other than silica lay 0.5 eV too low on silicon, on average, and 0.5 eV too high on germanium. Barriers for holes were 0.7 eV too high on average, and Al₂O₃'s and HfO₂'s on silicon 0.9 to 2.3 eV too high. Nine of the alloy channels weren't compared, SiGe among them. The channel's gap, which the barrier for electrons subtracts, is unchecked, as are the density, the permittivity and the bonds.", "properties": {}}, "caveats": ["The potential feels no long-range field, and it sets where the ions near the interface end up, and so the interface's dipole. Melting eight pairs again in r²SCAN moved their mean barriers by up to 0.7 eV, and the standard errors leave that out.", "A stack has a gap if r²SCAN gives it over 0.3 eV at its one k-point. The others are averaged in, and the mean is unsound if they are the majority.", "By our own rule, a cell is partly crystallised if its cations' strongest Bragg peak is over half a perfect crystal's. Glassy ones have 0.15 to 0.4 of it, and some lie between.", "The hybrid's gaps of these glasses can miss those of real films by about 2 eV either way. Silica's is 9.9 eV against a measured 8.9 (Afanas'ev and Stesmans, 2000)."], "this_stack": {"electron_barrier_ev": 1.761, "hole_barrier_ev": 1.542, "r2scan_gap_at_one_k_point_ev": 0.918}, "mean_of_all_stacks": {"electron_barrier_ev": 1.463, "hole_barrier_ev": 1.841, "percent_with_a_gap": 70.0}, "partly_crystallised": false, "strongest_bragg_peak_of_the_cations": 0.196, "mean_atom_of_the_channel_faces": {"bonds_to_insulator_anions": 2.0, "bonds_to_insulator_cations": 0.125, "bonds_along_the_face": 0.0, "share_with_under_four_bonds": 0.0}, "largest_force_left_ev_angstrom": 0.189, "quench_ps": 14.4, "structure_from_learned_potential": {"lattice_angstrom": [[11.106, 0.0, 0.0], [0.0, 11.106, 0.0], [0.0, 0.0, 32.238]], "sites_fractional": [["Si", 0.0227, 0.0357, 0.435], ["Ge", 0.2376, 0.2455, 0.4295], ["Si", 0.9727, 0.4705, 0.4235], ["Ge", 0.2764, 0.7733, 0.4275], ["Si", 0.4932, 0.9564, 0.4326], ["Ge", 0.7518, 0.2593, 0.4319], ["Si", 0.5121, 0.5271, 0.4412], ["Ge", 0.7288, 0.7092, 0.4234], ["Si", 0.1201, 0.3712, 0.3842], ["Ge", 0.3901, 0.117, 0.3926], ["Si", 0.1204, 0.8843, 0.3912], ["Ge", 0.3862, 0.623, 0.3886], ["Si", 0.6025, 0.3773, 0.3935], ["Ge", 0.8783, 0.1248, 0.3884], ["Si", 0.6195, 0.8629, 0.3844], ["Ge", 0.88, 0.6167, 0.3812], ["Si", 0.9989, 0.2465, 0.3431], ["Ge", 0.2486, 0.0048, 0.3466], ["Si", 0.0068, 0.7542, 0.3451], ["Ge", 0.2496, 0.5031, 0.3455], ["Si", 0.5012, 0.2478, 0.3466], ["Ge", 0.7468, 0.9982, 0.3455], ["Si", 0.5, 0.7437, 0.3424], ["Ge", 0.7366, 0.4907, 0.3448], ["Si", 0.1223, 0.125, 0.3014], ["Ge", 0.3778, 0.375, 0.3014], ["Si", 0.1223, 0.625, 0.3014], ["Ge", 0.3778, 0.875, 0.3014], ["Si", 0.6223, 0.125, 0.3014], ["Ge", 0.8778, 0.375, 0.3014], ["Si", 0.6223, 0.625, 0.3014], ["Ge", 0.8778, 0.875, 0.3014], ["Si", 0.0027, 0.0, 0.2584], ["Ge", 0.2472, 0.25, 0.2584], ["Si", 0.0027, 0.5, 0.2584], ["Ge", 0.2472, 0.75, 0.2584], ["Si", 0.5027, 0.0, 0.2584], ["Ge", 0.7472, 0.25, 0.2584], ["Si", 0.5027, 0.5, 0.2584], ["Ge", 0.7472, 0.75, 0.2584], ["Si", 0.1223, 0.375, 0.2153], ["Ge", 0.3778, 0.125, 0.2153], ["Si", 0.1223, 0.875, 0.2153], ["Ge", 0.3778, 0.625, 0.2153], ["Si", 0.6223, 0.375, 0.2153], ["Ge", 0.8778, 0.125, 0.2153], ["Si", 0.6223, 0.875, 0.2153], ["Ge", 0.8778, 0.625, 0.2153], ["Si", 0.0027, 0.25, 0.1722], ["Ge", 0.2472, 0.0, 0.1722], ["Si", 0.0027, 0.75, 0.1722], ["Ge", 0.2472, 0.5, 0.1722], ["Si", 0.5027, 0.25, 0.1722], ["Ge", 0.7472, 0.0, 0.1722], ["Si", 0.5027, 0.75, 0.1722], ["Ge", 0.7472, 0.5, 0.1722], ["Si", 0.1223, 0.125, 0.1292], ["Ge", 0.3778, 0.375, 0.1292], ["Si", 0.1223, 0.625, 0.1292], ["Ge", 0.3778, 0.875, 0.1292], ["Si", 0.6223, 0.125, 0.1292], ["Ge", 0.8778, 0.375, 0.1292], ["Si", 0.6223, 0.625, 0.1292], ["Ge", 0.8778, 0.875, 0.1292], ["Si", 0.0039, 0.0052, 0.0849], ["Ge", 0.2452, 0.2479, 0.0861], ["Si", 0.0023, 0.5064, 0.0855], ["Ge", 0.2481, 0.747, 0.0853], ["Si", 0.5032, 0.0029, 0.0878], ["Ge", 0.7519, 0.2495, 0.0834], ["Si", 0.5072, 0.5039, 0.0856], ["Ge", 0.7518, 0.7447, 0.0846], ["Si", 0.1242, 0.3808, 0.0448], ["Ge", 0.3828, 0.127, 0.0443], ["Si", 0.1251, 0.8776, 0.0434], ["Ge", 0.3914, 0.6351, 0.042], ["Si", 0.6338, 0.3883, 0.0416], ["Ge", 0.8938, 0.1369, 0.0379], ["Si", 0.6261, 0.8815, 0.0469], ["Ge", 0.8931, 0.6356, 0.0375], ["Si", 0.002, 0.2871, 0.9943], ["Ge", 0.277, 0.9759, 0.0015], ["Si", 0.9883, 0.794, 0.9951], ["Ge", 0.2732, 0.4872, 0.0047], ["Si", 0.4879, 0.2763, 0.0067], ["Ge", 0.7649, 0.989, 0.0027], ["Si", 0.4988, 0.7821, 0.0009], ["Ge", 0.7857, 0.491, 0.9934], ["Mg", 0.4914, 0.4576, 0.8543], ["Mg", 0.2963, 0.7324, 0.7551], ["O", 0.397, 0.4801, 0.5721], ["Mg", 0.3271, 0.0033, 0.8119], ["Mg", 0.972, 0.3236, 0.8067], ["Mg", 0.1881, 0.8815, 0.5882], ["Mg", 0.4455, 0.8556, 0.5156], ["Mg", 0.8415, 0.9903, 0.9093], ["O", 0.3635, 0.8365, 0.8017], ["Mg", 0.7089, 0.0487, 0.5988], ["Mg", 0.7167, 0.2554, 0.732], ["Mg", 0.7842, 0.5407, 0.5948], ["Mg", 0.3954, 0.6547, 0.8999], ["O", 0.1183, 0.7325, 0.6106], ["O", 0.8874, 0.3699, 0.9817], ["O", 0.5363, 0.2799, 0.8784], ["Mg", 0.5961, 0.0399, 0.8452], ["O", 0.7283, 0.573, 0.7319], ["Mg", 0.1121, 0.9037, 0.9097], ["Mg", 0.4858, 0.392, 0.6159], ["O", 0.7273, 0.6476, 0.6487], ["O", 0.08, 0.2672, 0.9527], ["Mg", 0.7627, 0.0085, 0.6863], ["Mg", 0.9149, 0.183, 0.8708], ["Mg", 0.1718, 0.1474, 0.9183], ["O", 0.0381, 0.7786, 0.5256], ["Mg", 0.7152, 0.6995, 0.8562], ["O", 0.2602, 0.0498, 0.8689], ["Mg", 0.0029, 0.2257, 0.6833], ["Mg", 0.7219, 0.6373, 0.5097], ["O", 0.3961, 0.8743, 0.981], ["O", 0.5033, 0.987, 0.5539], ["Mg", 0.3246, 0.8951, 0.6751], ["Mg", 0.5273, 0.248, 0.788], ["O", 0.3997, 0.0208, 0.7103], ["Mg", 0.3557, 0.9421, 0.9096], ["Mg", 0.0488, 0.7589, 0.7488], ["Mg", 0.6116, 0.5921, 0.9251], ["Mg", 0.9275, 0.8142, 0.8364], ["Mg", 0.0991, 0.0441, 0.8355], ["O", 0.5361, 0.227, 0.9631], ["O", 0.243, 0.3272, 0.4787], ["Mg", 0.2448, 0.1055, 0.7235], ["O", 0.96, 0.5085, 0.6016], ["O", 0.6495, 0.8762, 0.6139], ["N", 0.6499, 0.8393, 0.7174], ["Mg", 0.6794, 0.3361, 0.5551], ["O", 0.4686, 0.5048, 0.9155], ["Mg", 0.0364, 0.5567, 0.8263], ["Mg", 0.3816, 0.34, 0.53], ["Mg", 0.26, 0.3373, 0.6601], ["Mg", 0.7864, 0.1169, 0.7959], ["O", 0.2203, 0.5363, 0.6539], ["O", 0.2271, 0.0059, 0.95], ["Mg", 0.8588, 0.1472, 0.524], ["Mg", 0.7673, 0.5505, 0.7973], ["O", 0.2015, 0.7996, 0.7075], ["O", 0.009, 0.5233, 0.47], ["O", 0.9209, 0.4751, 0.7799], ["Mg", 0.6265, 0.8624, 0.917], ["Mg", 0.4261, 0.1337, 0.5802], ["Mg", 0.9998, 0.99, 0.6517], ["O", 0.4828, 0.4683, 0.6704], ["O", 0.7749, 0.3602, 0.6884], ["Mg", 0.149, 0.1965, 0.5129], ["Mg", 0.4419, 0.867, 0.5988], ["Mg", 0.1994, 0.7189, 0.5224], ["O", 0.3791, 0.3678, 0.9898], ["Mg", 0.155, 0.4028, 0.9165], ["O", 0.3739, 0.6024, 0.8429], ["O", 0.2784, 0.1975, 0.5518], ["O", 0.4594, 0.1093, 0.8144], ["Mg", 0.4321, 0.3413, 0.928], ["Mg", 0.0022, 0.6587, 0.5716], ["Mg", 0.605, 0.0981, 0.5175], ["Mg", 0.1178, 0.6919, 0.6685], ["N", 0.1024, 0.2876, 0.6255], ["Mg", 0.8049, 0.7864, 0.6218], ["O", 0.66, 0.9921, 0.7931], ["Mg", 0.8146, 0.7181, 0.7007], ["O", 0.066, 0.5334, 0.8884], ["Mg", 0.9502, 0.9201, 0.5451], ["Mg", 0.4848, 0.1604, 0.6791], ["N", 0.4101, 0.5914, 0.7444], ["Mg", 0.2248, 0.7557, 0.8366], ["O", 0.5974, 0.0002, 0.4656], ["O", 0.819, 0.762, 0.4687], ["Mg", 0.2982, 0.518, 0.7973], ["N", 0.3848, 0.8707, 0.4551], ["O", 0.5303, 0.2451, 0.5441], ["O", 0.6643, 0.409, 0.6118], ["O", 0.7698, 0.5383, 0.9406], ["Mg", 0.5376, 0.9679, 0.7472], ["Mg", 0.6614, 0.492, 0.6726], ["O", 0.2199, 0.5285, 0.9554], ["O", 0.9212, 0.8604, 0.7738], ["Mg", 0.1434, 0.6533, 0.9234], ["O", 0.5576, 0.7272, 0.8833], ["N", 0.962, 0.1401, 0.8112], ["Mg", 0.0838, 0.5006, 0.7494], ["O", 0.207, 0.0975, 0.783], ["O", 0.1892, 0.6787, 0.4635], ["Mg", 0.7081, 0.3229, 0.8544], ["O", 0.6534, 0.7144, 0.7995], ["Mg", 0.9959, 0.7095, 0.4728], ["O", 0.8876, 0.3525, 0.8635], ["O", 0.8793, 0.6407, 0.843], ["Mg", 0.9811, 0.0472, 0.7545], ["O", 0.0093, 0.0575, 0.9012], ["Mg", 0.2022, 0.1363, 0.6046], ["O", 0.1277, 0.1315, 0.4525], ["O", 0.8185, 0.1075, 0.7343], ["Mg", 0.4518, 0.6129, 0.537], ["Mg", 0.9631, 0.1814, 0.5979], ["N", 0.0552, 0.0176, 0.5866], ["O", 0.6401, 0.1164, 0.6515], ["O", 0.8802, 0.8688, 0.6673], ["O", 0.5416, 0.2566, 0.7278], ["O", 0.0873, 0.8663, 0.85], ["O", 0.7662, 0.4799, 0.5333], ["O", 0.1559, 0.5434, 0.5432], ["O", 0.2873, 0.2867, 0.7193], ["Mg", 0.7418, 0.8541, 0.7724], ["O", 0.4236, 0.7613, 0.6513], ["O", 0.9971, 0.2775, 0.5304], ["Mg", 0.1933, 0.5009, 0.4839], ["O", 0.8784, 0.8849, 0.9831], ["Mg", 0.7486, 0.2587, 0.6394], ["O", 0.0263, 0.3878, 0.7063], ["O", 0.3938, 0.2399, 0.6318], ["O", 0.8838, 0.1286, 0.6494], ["Mg", 0.6787, 0.8417, 0.556], ["O", 0.7092, 0.0098, 0.9515], ["O", 0.2786, 0.2859, 0.9014], ["O", 0.7903, 0.2113, 0.5779], ["O", 0.2657, 0.7757, 0.9005], ["O", 0.5793, 0.7308, 0.5267], ["O", 0.0821, 0.0712, 0.7015], ["Mg", 0.7723, 0.9357, 0.4775], ["N", 0.3363, 0.7609, 0.5569], ["Mg", 0.4363, 0.4028, 0.7262], ["Mg", 0.4888, 0.7262, 0.8241], ["O", 0.9838, 0.6364, 0.7062], ["O", 0.8215, 0.7149, 0.5671], ["O", 0.8732, 0.3718, 0.4404], ["O", 0.7831, 0.8537, 0.8784], ["O", 0.1407, 0.4026, 0.799], ["Mg", 0.6125, 0.1385, 0.9196], ["Mg", 0.0765, 0.3975, 0.5724], ["O", 0.6694, 0.504, 0.8507], ["Mg", 0.8828, 0.5099, 0.8903], ["O", 0.5801, 0.7343, 0.9631], ["Mg", 0.584, 0.6684, 0.7447], ["O", 0.3952, 0.3582, 0.8059], ["Mg", 0.2622, 0.6043, 0.5945], ["Mg", 0.5949, 0.7807, 0.6616], ["Mg", 0.3778, 0.6062, 0.6803], ["O", 0.4297, 0.5018, 0.4829], ["Mg", 0.0484, 0.4552, 0.6514], ["O", 0.0517, 0.7745, 0.9505], ["Mg", 0.8906, 0.3988, 0.5023], ["O", 0.7442, 0.1274, 0.8758], ["O", 0.3098, 0.9828, 0.619], ["Mg", 0.8733, 0.4729, 0.7205], ["N", 0.7707, 0.9883, 0.5376], ["O", 0.5191, 0.9939, 0.8975], ["Mg", 0.3788, 0.2065, 0.8585], ["O", 0.9434, 0.0045, 0.4761], ["N", 0.1522, 0.6524, 0.787], ["N", 0.6419, 0.5985, 0.451], ["O", 0.7425, 0.2278, 0.4866], ["Mg", 0.2453, 0.2761, 0.7802], ["O", 0.7008, 0.2736, 0.7949]]}, "structure_after_r2scan": {"lattice_angstrom": [[11.106, 0.0, 0.0], [0.0, 11.106, 0.0], [0.0, 0.0, 32.238]], "sites_fractional": [["Si", 0.019, 0.0323, 0.4341], ["Ge", 0.2311, 0.2441, 0.4291], ["Si", 0.9669, 0.4711, 0.4229], ["Ge", 0.273, 0.7713, 0.4279], ["Si", 0.4886, 0.954, 0.4324], ["Ge", 0.7508, 0.2567, 0.4303], ["Si", 0.5117, 0.5228, 0.4405], ["Ge", 0.7253, 0.7074, 0.4231], ["Si", 0.1172, 0.372, 0.3842], ["Ge", 0.3877, 0.1189, 0.3938], ["Si", 0.1202, 0.8827, 0.3912], ["Ge", 0.3843, 0.6229, 0.3892], ["Si", 0.6008, 0.3738, 0.3937], ["Ge", 0.8768, 0.1236, 0.3876], ["Si", 0.6163, 0.8612, 0.3845], ["Ge", 0.8774, 0.6189, 0.3806], ["Si", 0.9974, 0.2464, 0.3426], ["Ge", 0.2486, 0.0047, 0.3468], ["Si", 0.0066, 0.7544, 0.3447], ["Ge", 0.2493, 0.502, 0.3452], ["Si", 0.4992, 0.2467, 0.3461], ["Ge", 0.7448, 0.9953, 0.3452], ["Si", 0.498, 0.7423, 0.342], ["Ge", 0.7348, 0.4882, 0.3448], ["Si", 0.1223, 0.125, 0.3014], ["Ge", 0.3778, 0.375, 0.3014], ["Si", 0.1223, 0.625, 0.3014], ["Ge", 0.3778, 0.875, 0.3014], ["Si", 0.6223, 0.125, 0.3014], ["Ge", 0.8778, 0.375, 0.3014], ["Si", 0.6223, 0.625, 0.3014], ["Ge", 0.8778, 0.875, 0.3014], ["Si", 0.0027, 0.0, 0.2584], ["Ge", 0.2472, 0.25, 0.2584], ["Si", 0.0027, 0.5, 0.2584], ["Ge", 0.2472, 0.75, 0.2584], ["Si", 0.5027, 0.0, 0.2584], ["Ge", 0.7472, 0.25, 0.2584], ["Si", 0.5027, 0.5, 0.2584], ["Ge", 0.7472, 0.75, 0.2584], ["Si", 0.1223, 0.375, 0.2153], ["Ge", 0.3778, 0.125, 0.2153], ["Si", 0.1223, 0.875, 0.2153], ["Ge", 0.3778, 0.625, 0.2153], ["Si", 0.6223, 0.375, 0.2153], ["Ge", 0.8778, 0.125, 0.2153], ["Si", 0.6223, 0.875, 0.2153], ["Ge", 0.8778, 0.625, 0.2153], ["Si", 0.0027, 0.25, 0.1722], ["Ge", 0.2472, 0.0, 0.1722], ["Si", 0.0027, 0.75, 0.1722], ["Ge", 0.2472, 0.5, 0.1722], ["Si", 0.5027, 0.25, 0.1722], ["Ge", 0.7472, 0.0, 0.1722], ["Si", 0.5027, 0.75, 0.1722], ["Ge", 0.7472, 0.5, 0.1722], ["Si", 0.1223, 0.125, 0.1292], ["Ge", 0.3778, 0.375, 0.1292], ["Si", 0.1223, 0.625, 0.1292], ["Ge", 0.3778, 0.875, 0.1292], ["Si", 0.6223, 0.125, 0.1292], ["Ge", 0.8778, 0.375, 0.1292], ["Si", 0.6223, 0.625, 0.1292], ["Ge", 0.8778, 0.875, 0.1292], ["Si", 0.0024, 0.0048, 0.0852], ["Ge", 0.245, 0.247, 0.0867], ["Si", 0.001, 0.5057, 0.0858], ["Ge", 0.2479, 0.7461, 0.0859], ["Si", 0.5013, 0.0032, 0.0881], ["Ge", 0.7513, 0.2492, 0.0839], ["Si", 0.5059, 0.5033, 0.0859], ["Ge", 0.7508, 0.7449, 0.0853], ["Si", 0.1216, 0.3776, 0.0456], ["Ge", 0.3783, 0.1233, 0.0441], ["Si", 0.1221, 0.8743, 0.0441], ["Ge", 0.3867, 0.631, 0.0419], ["Si", 0.6294, 0.3842, 0.0419], ["Ge", 0.8892, 0.1336, 0.0378], ["Si", 0.6216, 0.8785, 0.0476], ["Ge", 0.888, 0.6325, 0.0379], ["Si", 0.997, 0.2846, 0.9959], ["Ge", 0.2713, 0.9718, 0.0016], ["Si", 0.9828, 0.7913, 0.9966], ["Ge", 0.2669, 0.4835, 0.0047], ["Si", 0.4826, 0.273, 0.0071], ["Ge", 0.7582, 0.9856, 0.0032], ["Si", 0.4944, 0.7784, 0.002], ["Ge", 0.7795, 0.4867, 0.9943], ["Mg", 0.4817, 0.4483, 0.8553], ["Mg", 0.2839, 0.7219, 0.7557], ["O", 0.3884, 0.4747, 0.5712], ["Mg", 0.319, 0.9946, 0.8119], ["Mg", 0.9599, 0.3125, 0.8051], ["Mg", 0.1805, 0.8777, 0.588], ["Mg", 0.4396, 0.85, 0.5157], ["Mg", 0.8292, 0.9834, 0.9081], ["O", 0.3498, 0.8257, 0.8031], ["Mg", 0.7028, 0.0422, 0.5984], ["Mg", 0.7038, 0.2453, 0.7312], ["Mg", 0.7753, 0.5345, 0.5945], ["Mg", 0.3822, 0.6446, 0.9001], ["O", 0.1105, 0.7284, 0.6102], ["O", 0.8838, 0.3687, 0.9838], ["O", 0.5248, 0.2726, 0.8797], ["Mg", 0.5854, 0.0269, 0.8453], ["O", 0.7162, 0.563, 0.7315], ["Mg", 0.1014, 0.8984, 0.9092], ["Mg", 0.4752, 0.387, 0.6155], ["O", 0.7198, 0.6384, 0.648], ["O", 0.0738, 0.2608, 0.9545], ["Mg", 0.7524, 0.9988, 0.6849], ["Mg", 0.9029, 0.1724, 0.8692], ["Mg", 0.1604, 0.14, 0.9181], ["O", 0.0313, 0.7751, 0.5253], ["Mg", 0.7026, 0.69, 0.856], ["O", 0.2475, 0.0417, 0.8689], ["Mg", 0.9936, 0.2177, 0.6825], ["Mg", 0.7174, 0.6328, 0.5096], ["O", 0.3902, 0.8691, 0.9828], ["O", 0.4974, 0.981, 0.5539], ["Mg", 0.3148, 0.8861, 0.6749], ["Mg", 0.5146, 0.2374, 0.7874], ["O", 0.3901, 0.0117, 0.7101], ["Mg", 0.3446, 0.9337, 0.9085], ["Mg", 0.0376, 0.748, 0.7487], ["Mg", 0.6011, 0.5855, 0.926], ["Mg", 0.9154, 0.8039, 0.8358], ["Mg", 0.0893, 0.035, 0.8332], ["O", 0.5304, 0.2224, 0.9638], ["O", 0.2363, 0.3249, 0.4782], ["Mg", 0.2335, 0.0957, 0.7231], ["O", 0.951, 0.5038, 0.6018], ["O", 0.6446, 0.8686, 0.6137], ["N", 0.6413, 0.8271, 0.7166], ["Mg", 0.6712, 0.3314, 0.555], ["O", 0.4586, 0.4975, 0.9173], ["Mg", 0.0239, 0.5456, 0.8263], ["Mg", 0.3755, 0.3346, 0.5295], ["Mg", 0.2488, 0.3317, 0.6597], ["Mg", 0.7726, 0.1061, 0.7952], ["O", 0.2096, 0.5298, 0.6536], ["O", 0.2199, 0.9997, 0.9503], ["Mg", 0.8524, 0.1439, 0.5237], ["Mg", 0.7546, 0.5398, 0.7971], ["O", 0.1919, 0.7893, 0.7075], ["O", 0.0018, 0.5227, 0.4696], ["O", 0.9085, 0.4657, 0.7799], ["Mg", 0.6167, 0.8537, 0.9172], ["Mg", 0.419, 0.128, 0.5796], ["Mg", 0.9905, 0.9819, 0.651], ["O", 0.4725, 0.4623, 0.67], ["O", 0.7642, 0.3506, 0.688], ["Mg", 0.1413, 0.1924, 0.5126], ["Mg", 0.4334, 0.8607, 0.5987], ["Mg", 0.192, 0.7146, 0.5226], ["O", 0.3728, 0.3632, 0.9909], ["Mg", 0.1442, 0.3954, 0.9168], ["O", 0.3628, 0.59, 0.8437], ["O", 0.2717, 0.1919, 0.551], ["O", 0.4502, 0.1007, 0.816], ["Mg", 0.422, 0.3335, 0.9286], ["Mg", 0.9947, 0.6533, 0.5712], ["Mg", 0.5996, 0.0916, 0.5178], ["Mg", 0.1062, 0.6849, 0.6679], ["N", 0.0921, 0.2814, 0.6254], ["Mg", 0.7984, 0.7769, 0.6215], ["O", 0.6478, 0.9793, 0.793], ["Mg", 0.8044, 0.7085, 0.7006], ["O", 0.0526, 0.5251, 0.8893], ["Mg", 0.9445, 0.9171, 0.5447], ["Mg", 0.4726, 0.1528, 0.6782], ["N", 0.3983, 0.5813, 0.7451], ["Mg", 0.2099, 0.7471, 0.8366], ["O", 0.5926, 0.9965, 0.4654], ["O", 0.8137, 0.7603, 0.4685], ["Mg", 0.2863, 0.5075, 0.7978], ["N", 0.3804, 0.869, 0.4552], ["O", 0.5238, 0.2392, 0.5431], ["O", 0.6543, 0.4026, 0.6115], ["O", 0.7595, 0.5295, 0.9416], ["Mg", 0.5306, 0.9571, 0.745], ["Mg", 0.6516, 0.4833, 0.672], ["O", 0.211, 0.5219, 0.9555], ["O", 0.9084, 0.8487, 0.7732], ["Mg", 0.13, 0.6464, 0.9236], ["O", 0.5453, 0.7181, 0.8841], ["N", 0.9491, 0.1283, 0.81], ["Mg", 0.0724, 0.4914, 0.7495], ["O", 0.1999, 0.0889, 0.7829], ["O", 0.1855, 0.6761, 0.4635], ["Mg", 0.6965, 0.3125, 0.8541], ["O", 0.6398, 0.7029, 0.7995], ["Mg", 0.9896, 0.7085, 0.4724], ["O", 0.877, 0.3423, 0.8631], ["O", 0.867, 0.6314, 0.8429], ["Mg", 0.9644, 0.0348, 0.753], ["O", 0.9967, 0.0514, 0.9025], ["Mg", 0.1949, 0.1323, 0.6042], ["O", 0.1238, 0.1281, 0.4517], ["O", 0.8017, 0.0952, 0.7338], ["Mg", 0.4452, 0.608, 0.5365], ["Mg", 0.9548, 0.1751, 0.598], ["N", 0.048, 0.0134, 0.5861], ["O", 0.6278, 0.1092, 0.6504], ["O", 0.8727, 0.8592, 0.6671], ["O", 0.5288, 0.2476, 0.7272], ["O", 0.0735, 0.8588, 0.8502], ["O", 0.7588, 0.4742, 0.5329], ["O", 0.1453, 0.5397, 0.5431], ["O", 0.2758, 0.2778, 0.7185], ["Mg", 0.7294, 0.8417, 0.7719], ["O", 0.4149, 0.7533, 0.651], ["O", 0.9902, 0.2747, 0.5292], ["Mg", 0.1836, 0.4982, 0.4842], ["O", 0.872, 0.8809, 0.9863], ["Mg", 0.7379, 0.2509, 0.6388], ["O", 0.0149, 0.3785, 0.7066], ["O", 0.3825, 0.2344, 0.6309], ["O", 0.8728, 0.1194, 0.6488], ["Mg", 0.6732, 0.8363, 0.5554], ["O", 0.7015, 0.0035, 0.9521], ["O", 0.2682, 0.2785, 0.9023], ["O", 0.7827, 0.2068, 0.5773], ["O", 0.2537, 0.7675, 0.9008], ["O", 0.5737, 0.7253, 0.5259], ["O", 0.0699, 0.0622, 0.7014], ["Mg", 0.7678, 0.9335, 0.4774], ["N", 0.3298, 0.7551, 0.5567], ["Mg", 0.4247, 0.3946, 0.7254], ["Mg", 0.4757, 0.7148, 0.8243], ["O", 0.9734, 0.6261, 0.7059], ["O", 0.8143, 0.7083, 0.5663], ["O", 0.8682, 0.3719, 0.4393], ["O", 0.771, 0.844, 0.8788], ["O", 0.1286, 0.3917, 0.7991], ["Mg", 0.601, 0.1312, 0.9194], ["Mg", 0.0668, 0.3926, 0.5726], ["O", 0.6595, 0.4945, 0.852], ["Mg", 0.8687, 0.5003, 0.8895], ["O", 0.5759, 0.7291, 0.9646], ["Mg", 0.5718, 0.6582, 0.744], ["O", 0.3826, 0.3458, 0.8071], ["Mg", 0.2543, 0.5997, 0.5943], ["Mg", 0.5869, 0.771, 0.6606], ["Mg", 0.3661, 0.5992, 0.6806], ["O", 0.4308, 0.4968, 0.4822], ["Mg", 0.037, 0.4482, 0.6519], ["O", 0.0436, 0.77, 0.9518], ["Mg", 0.8829, 0.3951, 0.5016], ["O", 0.7319, 0.118, 0.8754], ["O", 0.3025, 0.9769, 0.6192], ["Mg", 0.8615, 0.4631, 0.7206], ["N", 0.765, 0.9842, 0.5373], ["O", 0.5089, 0.9846, 0.8986], ["Mg", 0.3671, 0.2022, 0.8579], ["O", 0.9396, 0.0002, 0.4749], ["N", 0.1396, 0.6431, 0.7877], ["N", 0.6424, 0.5932, 0.4498], ["O", 0.7404, 0.224, 0.4845], ["Mg", 0.2339, 0.2671, 0.7794], ["O", 0.688, 0.2637, 0.7947]]}, "definitions": "The barrier for holes is the channel's valence edge less the insulator's, and that for electrons is the insulator's conduction edge less the channel's. By our own rule, the glass's valence edge passes over one filled level for every 20 anions, which in oxides usually puts it 0.2 to 0.7 eV under the highest, and with nitrogen can put it further. Its conduction edge passes over up to as many empty levels that are spread over fewer than ten atoms.", "run_times": ["r²SCAN and HSE06 on the channel's crystal in our DFT code (8 atoms): 40 s on 16 vCPUs (AMD EPYC).", "melt, quench and vibrations of the glass with PET-MAD, 6 runs (133 atoms): 2,557 to 3,021 s each on 4 vCPUs (AMD EPYC).", "r²SCAN relaxation of the glass in our DFT code, 6 runs (133 atoms): 213 to 528 s each on 16 vCPUs (AMD EPYC).", "levels of the glass in our DFT code, once with HSE06 and twice with dielectric-dependent PBE0, 6 runs (133 atoms): 305 to 602 s each on 16 vCPUs (AMD EPYC).", "melt and quench of the insulator on the channel with PET-MAD, 10 runs (261 atoms): 1,072 to 2,346 s each on 16 vCPUs (AMD EPYC, Intel Xeon).", "r²SCAN relaxation of the stack in our DFT code, 10 runs (261 atoms): 134 to 624 s each on 16 vCPUs (AMD EPYC, Intel Xeon)."]}